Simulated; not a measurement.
{"formula": "YCuS2", "space_group": "Pnma", "property": "surface energy and band edges", "of": {"face": "(0 0 1)", "termination": "Cu, with half a plane of S at 0.83 Å and 2 Y at 2.36 Å beneath it as cut"}, "method": {"name": "r²SCAN on a slab, with HSE06 for the band edges that are marked so", "program": "dft", "known_error": "In our tests on ten faces, ionisation energies were on average 0.4 eV off in HSE06 and 0.8 in r²SCAN, and up to 1.1 and 1.7 too low (MgO), and seven faces' affinities 0.3 and 0.4 eV off on average, and up to 0.9 and 1.2; the surface energy is untested."}, "notes": ["The cut isn't flat, but goes round some atoms.", "The cut breaks 7.5 Cu–Cu (2.75 Å), 7.5 Cu–S (2.35 Å) and 3.8 Y–S (2.71 Å) bonds per nm², for the two new faces together.", "The Cu–Cu pairs were taken for bonds by their distances alone. Here those atoms are at most weakly bonded to each other, so those pairs are better read as contacts.", "The slab is bare and stoichiometric. A learned potential (PET-OMat) chose its cut and starting positions, from which r²SCAN relaxed it, with its middle held. A reconstruction may have been missed.", "The remaining notes are on the crystal's structure and ground state.", "r²SCAN puts Cu's and Ag's filled d levels too high, so such a compound's gap is typically 0.6 to 1.1 eV too narrow, and can close."], "structure": {"cell": {"a": 13.454, "b": 3.946, "c": 6.245}, "sites": [["Y", "4c", 0.1345, 0.25, 0.0023], ["Cu", "4c", 0.4565, 0.25, 0.1218], ["S", "4c", 0.2979, 0.25, 0.2562], ["S", "4c", 0.4612, 0.25, 0.7461]], "relaxed_in": "r²SCAN", "starting_structure": "a measured one from the Crystallography Open Database", "slab": {"atoms": 48, "thickness_A": 18.7, "surface_cell": {"a": 3.95, "b": 13.45, "gamma": 90.0}}}, "values": {"surface_energy_J_per_m2": 0.56, "ionisation_energy_eV": 5.52, "electron_affinity_eV": 3.62, "ionisation_energy_hse06_eV": 6.12, "electron_affinity_hse06_eV": 3.45, "gap_at_face_eV": 1.9, "tensile_surface_stress_averaged_over_directions_N_per_m": 0.3, "outer_atoms_move_out_from_slab_middle_A": {"Cu": -0.36}}, "ground_state": {"method": "r²SCAN", "program": "dft", "energy_above_hull_meV_per_atom": 0, "magnetic_order": "none"}, "run_times": {"this_property": ["The learned potential PET-OMat, first guess at the structure, which DFT may not use (16 atoms): 9 s on 4 vCPUs (AMD EPYC).", "The learned potential PET-OMat, screening and relaxations of candidate slabs, 4 runs (at most 128 atoms): from 34 s (1 face) to 4.7 min (13 faces) on 16 vCPUs, summing to 7.5 min.", "r²SCAN relaxation in a fixed cell, 7 runs (cell with vacuum): from 9 s (16 atoms, 15 k-points, 5 steps) to 48 s (48 atoms, 10 k-points, 5 steps) on 16 vCPUs (AMD EPYC), summing to 3.3 min.", "r²SCAN relaxation in a fixed cell (16 atoms, 15 k-points, cell with vacuum, 4 steps): 27 s on 4 vCPUs (AMD EPYC).", "r²SCAN single point, 10 runs: from 12 s (16 atoms, 8 k-points, cell with vacuum) to 1.7 min (32 atoms, 12 k-points, cell with vacuum) on 4 vCPUs (AMD EPYC), summing to 4.9 min.", "r²SCAN single point, 5 runs (cell with vacuum): from 16 s (32 atoms, 24 k-points) to 36 s (48 atoms, 12 k-points) on 16 vCPUs (AMD EPYC), summing to 2.2 min.", "r²SCAN single point with band energies, 4 runs (cell with vacuum): from 54 s to 87 s (both of those: 48 atoms, 12 k-points, bands at 21 k-points) on 16 vCPUs, summing to 4.3 min.", "r²SCAN single point with band energies, 2 runs (16 atoms, bands at 1 k-point): 12 s (30 k-points) and 13 s (24 k-points) on 4 vCPUs (AMD EPYC).", "HSE06 single point with band energies (16 atoms, 30 k-points, bands at 4 k-points): 35 s on 16 vCPUs (AMD EPYC).", "HSE06 single point, 4 runs (cell with vacuum): from 96 s (16 atoms, 8 k-points) to 7.7 min (32 atoms, 4 k-points) on 16 vCPUs (AMD EPYC), summing to 17 min.", "Together these used 9.6 vCPU-hours.", "These runs were for 4 cuts of its faces together."]}}